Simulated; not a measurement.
{"formula": "Dy5(BO3)2F9", "space_group": "C2/c", "property": "refractive index and optical absorption", "method": {"name": "r²SCAN by independent particles, moved to HSE06's gap, without excitons, local fields, phonons or spin–orbit coupling", "program": "our DFT code"}, "notes": ["The 4f electrons of Dy are held in the core, so every transition from or to them is missing, and the real crystal can absorb light below these onsets.", "The onsets share the error of HSE06's gap. In our tests on 19 crystals other than halides to which it gave over 6 eV, HSE06 missed the measured gap, mostly an edge of absorption, by 0.65 eV on average, and was usually too narrow.", "The remaining notes are on the crystal's structure and ground state.", "Dy is calculated as trivalent, with its 4f electrons held in the core, so their moment and levels are left out. Its PAW file is pslibrary's, regenerated with an added f projector that was set by agreement with VASP.", "The gap in r²SCAN is usually too narrow, but the 4f levels that are left out, above all Pr's and Tb's, can really lie inside a wide gap, and make the real one narrower still."], "structure": {"cell": {"a": 20.326, "b": 6.074, "c": 8.228, "beta": 100.08}, "sites": [["Dy", "4e", 0, 0.1076, 0.25], ["Dy", "8f", 0.1101, 0.3886, 0.904], ["Dy", "8f", 0.194, 0.121, 0.3186], ["B", "8f", 0.1116, 0.0964, 0.5615], ["O", "8f", 0.0915, 0.2391, 0.4343], ["O", "8f", 0.0928, 0.1034, 0.7143], ["O", "8f", 0.159, 0.0591, 0.0382], ["F", "4e", 0, 0.4848, 0.25], ["F", "8f", 0.0313, 0.1798, 0.9833], ["F", "8f", 0.1323, 0.4242, 0.1838], ["F", "8f", 0.2111, 0.4248, 0.4808], ["F", "8f", 0.2236, 0.2252, 0.7882]], "relaxed_in": "r²SCAN", "starting_structure": "a calculated one from the Materials Project"}, "values": {"refractive_index_at_long_wavelengths": 1.68, "electronic_permittivity": 2.81, "refractive_index_at_589_nm": 1.69, "refractive_index_at_589_nm_by_polarisation": {"nearly perpendicular to the bc plane": 1.67, "at 3° from c": 1.7, "along b": 1.7}, "birefringence_at_long_wavelengths": 0.027, "birefringence_at_589_nm": 0.028, "abbe_number": 81, "onset_of_direct_absorption_at_1_per_μm_eV": 8.33, "onset_above_band_gap_eV": 0.34, "onset_of_direct_absorption_at_10_per_μm_eV": 8.75, "direct_absorption_at_589_nm_per_μm": 0, "efficiency_of_an_ideal_solar_cell_0.5_μm_thick_by_direct_absorption_percent": 0.0}, "ground_state": {"method": "r²SCAN", "program": "our DFT code", "energy_above_hull_meV_per_atom": 12, "magnetic_order_without_4f_moments": "none"}, "notes_on_the_results": {"notes": ["Every transition is moved up by 1.21 eV, which makes the least direct gap 7.99 eV, as in HSE06. That is also its band gap, to within 0.02 eV.", "The transition across r²SCAN's least direct gap, at Γ, is weak: its Kane energy 2|p|²/m is 0.02 eV, as a mean over polarisations. That is summed over the 2 transitions within about 0.03 eV of the lowest. The first transition at that point whose mean Kane energy is 1 eV or more lies 0.76 eV higher.", "Direct absorption that is under 1 per μm, but can still matter in a thick piece, begins at the least direct gap of 7.99 eV.", "Some polarisation reaches 1 per μm at 8.30 eV, and at 8.48 eV all of them do, a spread of 0.18 eV. The first polarisation lies along b and the last nearly perpendicular to the bc plane, 90° apart.", "Up to 15 eV, the mean ε₂, smoothed by 0.1 eV, has a peak of 4.6 at 11.9 eV."], "on_the_method": {"known_error": "We have no test with 4f electrons held in the core, and in our tests on 54 other crystals with direct gaps over 1.2 eV, it missed the refractive index measured below the gap by 3% on average."}}, "run_times": {"this_property": ["Our DFT code, HSE06 single point with band energies (44 atoms, 15 k-points, bands at 5 k-points): 8.9 min on 16 vCPUs (AMD EPYC).", "Our DFT code, r²SCAN single point with independent-particle optics, 2 runs (44 atoms, 36 k-points): 20 s (1 k-point for the optics, 138 empty bands) and 13 min (180 empty bands, k·p interpolation between the k-points) on 16 vCPUs (AMD EPYC).", "Together these used 6.0 vCPU-hours."]}}